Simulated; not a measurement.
{"formula": "Rb2GaVF6", "space_group": "R-3m", "property": "refractive index and optical absorption", "method": {"name": "r²SCAN+U by independent particles, moved to HSE06's gap, without excitons, local fields, phonons or spin–orbit coupling", "program": "dft", "known_error": "We have no test on magnets, and in our tests on 54 other crystals with direct gaps over 1.2 eV, it missed the refractive index measured below the gap by 3% on average."}, "notes": ["In a magnet one shift for all transitions is crude, and those within an ion's own shell, which colour many such crystals, are missing.", "The onsets share the error of HSE06's gap. In our tests on 44 magnetic insulators of 3d metals, HSE06 missed the measured gap, mostly an edge of absorption, by 0.7 eV on average, and was usually too wide.", "Coordinates of k are in the reciprocal axes of the conventional cell.", "The remaining notes are on the crystal's structure and ground state.", "In our tests on five chlorides and bromides, the gap in r²SCAN with a U was up to 1.5 eV too narrow. We have tested no fluoride, whose gap may be several eV too narrow.", "r²SCAN+U can choose the wrong magnetic order, or give one to a crystal that really has none.", "With a U, an order of the d orbitals can distort a crystal far more than it really does."], "caution": "The crystal's structure or ground state is in some doubt; see the notes after the results.", "values": {"refractive_index_at_long_wavelengths": 1.59, "electronic_permittivity": 2.53, "refractive_index_at_589_nm": 1.61, "abbe_number": 38, "onset_of_direct_absorption_at_1_per_μm_eV": 5.47, "onset_above_band_gap_eV": 1.83, "onset_of_direct_absorption_at_10_per_μm_eV": 6.11, "direct_absorption_at_589_nm_per_μm": 0, "efficiency_of_an_ideal_solar_cell_0.5_μm_thick_by_direct_absorption_percent": 0.1}, "structure": {"cell": {"a": 6.211, "c": 15.354}, "sites": [["Rb", "6c", 0, 0, 0.2487], ["Ga", "3a", 0, 0, 0], ["V", "3b", 0, 0, 0.5], ["F", "18h", 0.1477, 0.8523, 0.5732]], "relaxed_in": "r²SCAN+U (U = 1 eV on V)", "starting_structure": "a calculated one from the Alexandria database"}, "ground_state": {"method": "r²SCAN+U", "program": "dft", "energy_above_hull_meV_per_atom": 118, "magnetic_order": "ferromagnetic", "kind_of_order_is_decided_in_this_method": false}, "notes_on_the_results": {"notes": ["Every transition is moved up by 1.77 eV, which makes the least direct gap 3.67 eV, as in HSE06. The band gap in HSE06 is 3.64 eV, and without phonons nothing is absorbed between the two.", "The transition across r²SCAN+U's least direct gap, at the zone-boundary point k = (0, 0.5, 1), is forbidden or nearly so: its Kane energy 2|p|²/m is under 0.01 eV. No transition at that point up to 3.0 eV higher has a mean Kane energy of 1 eV.", "Direct absorption that is under 1 per μm, but can still matter in a thick piece, begins at the least direct gap of 3.67 eV.", "The polarisations' onsets lie close together: their spread, from where one reaches 1 per μm to where all do, is 0.03 eV.", "Up to 11 eV, the mean ε₂, smoothed by 0.1 eV, has peaks of 3.6 at 6.8 eV, 2.3 at 7.8 eV, 0.79 at 9.1 eV and 2.5 at 10.6 eV.", "The remaining notes are on the crystal's structure and ground state.", "The crystal's structure is within 0.1 Å of space group Fm-3m.", "The crystal's relaxation began in space group Fm-3m with 10 atoms in the primitive cell, and didn't keep that symmetry.", "The magnetic order is undecided, since the lowest states are too close to rank with confidence."]}, "run_times": {"this_property": ["HSE06 single point with band energies (10 atoms, 50 k-points, bands at 2 k-points, spin-polarised): 13 s on 16 vCPUs (AMD EPYC).", "r²SCAN+U single point with independent-particle optics (10 atoms, 6×6×6 k-mesh, 84 bands, k·p interpolation between the k-points, spin-polarised): 2.5 min on 4 vCPUs (Intel Xeon).", "r²SCAN+U single point with independent-particle optics (10 atoms, 6×6×6 k-mesh, 1 k-point for the optics, 21 empty bands, spin-polarised): 88 s on 4 vCPUs (Intel Xeon).", "Together these used 19 vCPU-minutes."]}}